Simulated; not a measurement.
{"formula": "Cs2HgSe2", "space_group": "Pbam", "property": "relaxed structure and ground state", "method": {"name": "optB88-vdW", "program": "VASP 6.6.1", "in_general": "The crystal is relaxed with density functional theory in VASP, a plane-wave PAW code, using optB88-vdW, a nonlocal van der Waals functional, with spin. DFT starts from a learned potential's guess (PET-MAD or PET-OMat) where that lies near the starting structure, and from the starting structure too where the guess goes far. A few collinear magnetic orders are tried wherever a moment survives, and the relaxation keeps the starting symmetry unless such an order lowers it. All this is at 0 K, for perfectly ordered crystals, without zero-point energy, spin–orbit coupling or a Hubbard U. VASP gives the energies, forces and stresses, and our own optimiser moves the atoms and the cell, with the stress corrected for the finite cutoff."}, "structure": {"cell": {"a": 8.281, "b": 10.303, "c": 4.76}, "sites": [["Cs", "4g", 0.1085, 0.3311, 0], ["Hg", "2b", 0, 0, 0.5], ["Se", "4h", 0.2255, 0.5938, 0.5]], "relaxed_in": "optB88-vdW", "starting_structure": "a measured one from the Crystallography Open Database", "before_relaxation": {"space_group": "Pbam", "cell": {"a": 8.185, "b": 10.33, "c": 4.711}, "sites": [["Cs", "4g", 0.1078, 0.3331, 0], ["Hg", "2b", 0, 0, 0.5], ["Se", "4h", 0.2302, 0.5944, 0.5]]}}, "values": {"volume_Å3_per_atom": 40.61, "density_g_per_cm3": 5.11, "formation_energy_eV_per_atom": -0.948, "band_gap_eV": 1.75, "least_direct_gap_eV": 1.78, "magnetic_order": "none"}, "measured": ["Measured at 100 K: a = 8.185 Å, b = 10.330 Å and c = 4.711 Å (Donsbach and Dehnen, Inorganic Chemistry Frontiers, 2016; COD 4349600). The relaxed volume is 2.0% larger. In the measured cell, the relaxed fractional coordinates put every atom within 0.04 Å of its measured place."], "notes_on_the_results": {"notes": ["Relaxed Cs₂HgSe₂: space group Pbam, 10 atoms in the primitive cell, 40.61 Å³ per atom, 5.11 g/cm³", "Neighbours: Cs has 6 Se (2 at 3.68 and 4 at 3.73 Å) [distorted CsSe₆ trigonal prism]. Hg has 2 Se at 2.47 Å (180° apart). Se has 1 Hg at 2.47 Å and 6 Cs (2 at 3.68 and 4 at 3.73 Å). The shortest Cs–Cs distance is 3.92 Å.", "Formation energy: −0.948 eV per atom, from bcc Cs (space group Im-3m), β-Hg (space group I4/mmm; optB88-vdW puts this form 26 meV per atom lower than α-Hg) and trigonal Se (space group P3_121).", "Magnetism: no moments survive from a start with parallel spins.", "Band gap (optB88-vdW): 1.75 eV, indirect, from a point near k = (0.33, 0, 0) to Γ. At their nearest, the two edges' k-points lie 0.25 Å⁻¹ apart. The least direct gap is 1.78 eV, at Γ. Here k is in the reciprocal axes of the conventional cell."]}, "run_times": {"this_calculation": ["VASP, optB88-vdW single point (10 atoms, 12 k-points, spin-polarised, light settings): 47 s on 16 vCPUs (Intel Xeon).", "The learned potential PET-OMat, finite-difference Hessian to precondition DFT's relaxation, 2 runs (10 atoms): 7 to 8 s each on 4 vCPUs (AMD EPYC).", "VASP, optB88-vdW relaxation, 2 runs (10 atoms): 2.5 min (12 k-points, 4 steps) and 3.4 min (60 k-points, 3 steps) on 16 vCPUs (Intel Xeon).", "VASP, optB88-vdW single point with band energies (10 atoms, 45 k-points, bands at 73 k-points): 3.0 min on 16 vCPUs (Intel Xeon).", "Together these used 2.6 vCPU-hours."]}}